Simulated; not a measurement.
{"formula": "Hf3ZrSi4", "space_group": "Pm", "property": "band gap", "method": {"name": "HSE06, without phonons or spin–orbit coupling, but for the values that name the coupling", "program": "dft", "known_error": "In our tests HSE06 closed several narrow gaps, of up to 0.3 eV, and an optical one of 0.75 eV. A zero can also be false where the real crystal has a lower symmetry."}, "values": {"band_gap_eV": 0.0, "band_gap_with_spin_orbit_eV": 0.0}, "structure": {"cell": {"a": 5.249, "b": 3.778, "c": 6.902, "beta": 90.12}, "sites": [["Hf", "1a", 0, 0, 0], ["Hf", "1a", 0.2487, 0, 0.4987], ["Hf", "1b", 0.4992, 0.5, 0.1485], ["Zr", "1b", 0.748, 0.5, 0.6481], ["Si", "1a", 0.5118, 0, 0.8684], ["Si", "1a", 0.7352, 0, 0.365], ["Si", "1b", 0.0135, 0.5, 0.28], ["Si", "1b", 0.2353, 0.5, 0.7816]], "relaxed_in": "r²SCAN", "starting_structure": "a calculated one from the Open Quantum Materials Database"}, "ground_state": {"method": "r²SCAN", "program": "dft", "energy_above_hull_meV_per_atom": 1, "band_gap_eV": 0.0, "band_gap_with_spin_orbit_eV": 0.0, "magnetic_order": "none"}, "notes_on_the_results": {"notes": ["The valence and conduction bands overlap, by at least 0.68 eV.", "When HSE06 is made self-consistent with spin–orbit coupling, any gap is still under 0.05 eV."]}, "run_times": {"this_property": ["HSE06 single point with band energies (8 atoms, 120 k-points, bands at 12 k-points): 29 s on 16 vCPUs (AMD EPYC).", "HSE06+SOC single point with band energies (8 atoms, 120 k-points, bands at 3 k-points): 4.1 min on 16 vCPUs (AMD EPYC).", "Together these used 74 vCPU-minutes."]}}